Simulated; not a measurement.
{"formula": "BaSrSeF2", "space_group": "P4mm", "property": "effective masses", "method": {"name": "r²SCAN+rVV10 without spin–orbit coupling or phonons, as the bare bands' conductivity masses, averaged over each edge's carriers at 300 K", "program": "The DFT code and BoltzTraP2 26.3.1", "known_error": "In our tests against HSE06 with spin–orbit coupling, r²SCAN's mean masses were 8% off for the electrons of 12 semiconductors and 13% off for the holes of nine, which were mostly too light."}, "notes": ["A carrier's mass is the harmonic mean over directions.", "The distance to the next band is the least at one k-point, among the states within 0.1 eV of the edge.", "Spin–orbit coupling splits a degenerate valence top, and can make the holes' density-of-states mass lighter.", "Values are capped at 50 mₑ. A heavier mass is only rough, and the interpolation's noise can make it far too light.", "The remaining notes are on the crystal's structure and ground state.", "The gap in r²SCAN+rVV10 is typically 20 to 30% too narrow, by our tests."], "structure": {"cell": {"a": 4.482, "c": 6.491}, "sites": [["Ba", "1a", 0, 0, 0], ["Sr", "1b", 0.5, 0.5, 0.3863], ["Se", "1b", 0.5, 0.5, 0.8443], ["F", "2c", 0.5, 0, 0.2676]], "relaxed_in": "r²SCAN+rVV10", "starting_structure": "a calculated one from the Alexandria database"}, "values": {"electron_mass_mₑ": 0.5, "electron_masses_by_direction_mₑ": {"in the ab plane": 0.51, "along c": 0.49}, "electron_density_of_states_mass_mₑ": 0.48, "effective_density_of_conduction_states_at_300_K_per_cm3": 8.4e+18, "conduction_bottom_at": "Γ", "distance_to_the_next_conduction_band_eV": 0.92, "hole_mass_mₑ": 1.3, "hole_masses_by_direction_mₑ": {"in the ab plane": 0.86, "along c": "over 50"}, "hole_density_of_states_mass_mₑ": 4.4, "effective_density_of_valence_states_at_300_K_per_cm3": 2.3e+20, "valence_top_at": "Γ", "distance_to_the_next_valence_band_eV": 0.0}, "ground_state": {"method": "r²SCAN+rVV10", "program": "dft", "energy_above_hull_meV_per_atom": 124, "magnetic_order": "none"}, "notes_on_the_results": {"notes": ["Holes, whose edge lies at Γ: 0.86 mₑ in the ab plane and 460 along c, with a harmonic mean of 1.29. Their density-of-states mass, with all bands and valleys, is 4.43 mₑ. Two bands meet at the edge, to within 5 meV."]}, "run_times": {"this_property": ["r²SCAN+rVV10 single point with band energies, 5 runs (5 atoms, 64 k-points): from 6 s (bands at 1 k-point) to 18 s (bands at 138 k-points) on 4 vCPUs (AMD EPYC), summing to 58 s.", "r²SCAN+rVV10 single point with band energies, 2 runs (5 atoms, 64 k-points, bands at 320 k-points): 7 to 8 s each on 16 vCPUs (AMD EPYC).", "BoltzTraP2, band interpolation and Boltzmann transport (5 atoms, 3 bands, 438 irreducible k-points): 13 s on 4 vCPUs (AMD EPYC).", "Together these used 8.7 vCPU-minutes."]}}